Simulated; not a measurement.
{"formula": "LaCrFeC2", "space_group": "I-4m2", "property": "magnetic ground state among collinear orders", "method": {"name": "r²SCAN", "program": "dft", "known_error": "On metals of V to Ni other than oxides and halides in our tests, it told rightly whether a magnet has a net moment or is an antiferromagnet in 82 of 96, made strong magnets' net moments 14% too large on average, and gave moments to 13 of 22 that have no magnetic order. Its competing phases and elements may have used any of our builds. Put on one zero, their energies agreed within 0.13 meV per atom in nine of ten, but about one magnetic run in fifty ended in another state."}, "notes": ["The moments are spins alone, and a site's is that within a sphere whose radius is about 0.4 of its atom's shortest bond.", "Moments that are too large can reverse the polarisation's sign, as they do in iron.", "r²SCAN puts the magnetic metals Cr, Fe and Co too low in energy beside many of their compounds, so one that has been made can seem unstable, most of all where that element is among its competing phases.", "In our tests r²SCAN made most magnetic metals' net moments too large, a few by over half. A weak moment can be several times too large, and even a large one may not be real."], "caution": "Some of these results are doubtful; see the notes after them.", "values": {"magnetic_order": "ferromagnetic", "kind_of_order_is_decided_in_this_method": true, "net_moment_μB_per_formula_unit": 2.72, "magnetisation_T": 0.49, "site_moments_μB": {"La": -0.1, "Cr": 1.27, "Fe": 1.56, "C": -0.11}, "spin_polarisation_at_fermi_level_percent": -22, "list_of_orders": [{"order": "parallel spins", "energy_meV_per_magnetic_atom": 0}, {"order": "spins opposed in none of the Cr–Fe pairs at 2.44 Å, none of the Cr–Cr pairs at 3.45 Å and 1/5 of the Cr–Fe pairs at 5.46 Å", "energy_meV_per_magnetic_atom": 14.7}, {"order": "spins opposed in 1/4 of the Cr–Fe pairs at 2.44 Å, half of the Cr–Cr pairs at 3.45 Å and 3/5 of the Cr–Fe pairs at 5.46 Å (0.9 μB on Cr)", "energy_meV_per_magnetic_atom": 70}, {"order": "spins opposed in all of the Cr–Fe pairs at 2.44 Å, none of the Cr–Cr pairs at 3.45 Å and 4/5 of the Cr–Fe pairs at 5.46 Å (0.8 μB on Cr and 1.9 μB on Fe)", "energy_meV_per_magnetic_atom": 87}]}, "structure": {"cell": {"a": 3.451, "c": 10.913}, "sites": [["La", "2a", 0, 0, 0], ["Cr", "2c", 0, 0.5, 0.25], ["Fe", "2d", 0, 0.5, 0.75], ["C", "4e", 0, 0, 0.3413]], "relaxed_in": "r²SCAN", "starting_structure": "a calculated one from the Alexandria database"}, "ground_state": {"method": "r²SCAN", "program": "dft", "energy_above_hull_meV_per_atom": 90}, "notes_on_the_results": {"notes": ["By their coarse meshes of k-points, the list's energies can be several meV off.", "The polarisation is averaged over about 0.1 eV, and is negative since it favours the minority spin.", "This is the lowest state found from 16 collinear starts. The list's distances and energies, per Cr or Fe atom, are from rougher runs with fewer k-points, on the structure relaxed from parallel spins. With the two compared states relaxed and with the full k-points, the best other state lies 14.8 meV per Cr or Fe atom higher. The list leaves out further states, from +71 up."]}}